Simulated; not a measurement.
{"fragment": "H", "formula": "H", "covered_by": "Si*, 15 in the cell, or 13.0 a nm²", "face": "NiSi₂(111)", "about": "Part of a network of reactions for the thermal atomic layer deposition of NiSi2 on itself. The slab was cut from the crystal at rev-vdW-DF2's lattice (a = 5.437 Å), and is 10.9 Å thick, with its lowest 50% of atoms held and Si outermost. In rev-vdW-DF2 it had the lowest surface energy of 18 endings of 9 low-index faces that aren't polar, each in its smallest cell, at chemical potentials midway between those of the film's equilibria with its two neighbouring solids. In rev-vdW-DF2's tests of this slab with Cl, CO and an adatom, a finer k-mesh than the energies' moved an energy of adsorption by up to 0.02 eV (2.5%), a wider cell (where the site was the same) by 0.009 eV (1.1%), and more held layers by 0.01 eV (1.2%), where the percentages are of those energies' mean size.", "method": "Plane-wave PAW DFT in our DFT code. rev-vdW-DF2 made the structures and vibrations, from starts that learned potentials proposed, and r²SCAN+rVV10, optB88-vdW and RPBE are single points on those structures. optB88-vdW is close kin to rev-vdW-DF2, so their agreement shows little. RPBE has no dispersion, so it binds large fragments too weakly, to the slab and to each other. A star marks what is adsorbed. Energies are electronic, with no zero-point energy unless they say so. PET-MAD ran with D3 dispersion. The slab is Ni36Si72, with its lowest 54 atoms held, in a cell of 1.15 nm² by 27.5 Å, with a dipole correction. Its k-mesh is 2×2 shifted for structures and 3×3 shifted for energies, which are extrapolated from a Gaussian smearing of 0.2 eV. Each energy had a search for lower electronic states. rev-vdW-DF2's also tested for a magnet, and the other methods have spin only where it found one. In a bond or a structure the slab's atoms are marked (s) and the layer's (l), and z is from the slab's highest atom under the layer alone. Atoms count as bonded within 1.22 times the sum of their covalent radii plus 0.1 Å, and hollows of different stacking aren't told apart. Wavenumbers are with the slab held still, so by the reduced mass the stretch of a bond to one of its atoms is too low, by up to about half where that atom is much the lighter. The layer is held still too, so the stretch of a heavy atom's bond to one of its light atoms can be several times too low. The layer serves as the surface. Its atoms stay near their places in the lowest arrangement found in which all touch the slab, and none of the slab's moves by over about 1.8 Å. Each energy is taken against that layer alone. Whatever the equation names is added to the whole layer. Whether such a layer would form, or last at a process's temperature, isn't tested here.", "the_layer_alone_in_rev-vdW-DF2": {"copies_by_their_bonds": {"Si to 1 Si": 7, "Si to 1 Ni and 3 Si": 5, "Si to 1 Ni and 2 Si": 3}, "contacts_of_bonding_length_between_copies": {"Si–Si": 20}}, "known_errors": ["Against 9 binding energies of H, O and small molecules on Ru, Rh and Ir, derived from measurements, the mean absolute error was 0.33 eV (29% of the mean size) in rev-vdW-DF2, 0.49 (43%) in r²SCAN+rVV10, 0.33 (29%) in optB88-vdW and 0.29 (25%) in RPBE. In rev-vdW-DF2, all of them were too strong. RPBE's error is mostly that of NH₃ and two alkanes, which it binds too weakly or not at all. In rev-vdW-DF2, 7 differences between them of over 0.2 eV (0.61 on average) were 25% off, and 100% had the right sign. So rev-vdW-DF2 missed our pass mark (0.2 eV and 25%, with differences under 50% off and 85% right in sign). Trends between faces are barely tested. No measured case had a halogen, a precursor or a large ligand, or was on Mo or a compound.", "That check is of clean faces. Among spectators only two values were checked, water's binding among O on Ru and CO's barrier to burning among O on Rh (with 0.44 of a layer, against the measured 0.5), and the mean absolute error was 0.18 eV (20% of the mean size) in rev-vdW-DF2, 0.33 (37%) in r²SCAN+rVV10, 0.18 (21%) in optB88-vdW and 0.27 (30%) in RPBE. These are too few for a pass.", "A lower arrangement may exist. A fragment that is no step's reactant has seldom had such a start.", "Of 161 random states and tops on covered faces, a search twice as long from another seed found one lower by over 0.1 eV for 29 (18%), by 1.12 eV at most, and only a higher one for 25. It found one for 1 of the 2 that had none.", "In 14 random cases with no spin in the narrower cells, VASP's r²SCAN+rVV10 gave the saddles' heights over their two ends within 0.008 eV of this program's on average (1.0% of their mean size), and 0.04 eV at worst."], "search": "The learned potential PET-MAD relaxed 32 starts. Another learned potential relaxed the lowest again, with more starts. DFT relaxed 3 of the proposed structures.", "reaction": "0.5 H2(g) → H*", "its_energy_eV": {"covered": {"rev-vdW-DF2": -0.31, "r²SCAN+rVV10": -0.36, "optB88-vdW": -0.35, "RPBE": -0.26, "range": "0.10 eV, 31% of their mean size (0.05 eV without RPBE)", "signs": "agree"}, "clean": {"rev-vdW-DF2": -0.28, "r²SCAN+rVV10": -0.42, "optB88-vdW": -0.3, "RPBE": -0.22}}, "rise_from_the_clean_face_eV": {"rev-vdW-DF2": -0.03, "r²SCAN+rVV10": 0.05, "optB88-vdW": -0.05, "RPBE": -0.04, "range": "0.10 eV, of values near zero (0.10 eV without RPBE)", "signs": "differ"}, "in_rev-vdW-DF2": {"bonded": "H to 1 Si", "bonded_on_the_clean_face": "H to 1 Si", "bonds_to_the_slab_Å": {"H1–Si(l)": [1.5]}, "bader_charge_e": -0.61, "work_function_eV": {"the_layer_alone": 4.69, "with_it": 4.62}, "wavenumbers_cm-1": "461 533 2050", "structure_Å": "H1 0.00 0.00 3.03; Si(l) -0.01 1.01 1.92"}, "run_times": ["a search for a fragment's layers with the learned potential PET-MAD (129 atoms): 3,088 s on 16 vCPUs (AMD EPYC).", "anneals by molecular dynamics, and relaxations with a learned potential, and not DFT (123 atoms): 116 s on one shared H100.", "relaxations with a learned potential, and not DFT, 2 runs (123 to 124 atoms): 1 to 5 s each on one shared H100.", "rev-vdW-DF2 relaxation of a slab in our DFT code, 8 runs (123 to 124 atoms): 69 to 118 s each on 16 vCPUs (AMD EPYC, Intel Xeon).", "rev-vdW-DF2 single point on a slab in our DFT code, with a search for lower electronic states, 3 runs (123 to 124 atoms): 102 to 545 s each on 16 vCPUs (AMD EPYC, Intel Xeon).", "a search for a fragment's poses with the learned potential PET-MAD (124 atoms): 132 s on 16 vCPUs (AMD EPYC).", "r²SCAN+rVV10 single point on a slab in our DFT code, with a search for lower electronic states, 2 runs (123 to 124 atoms): 164 to 263 s each on 16 vCPUs (AMD EPYC).", "optB88-vdW single point on a slab in our DFT code, with a search for lower electronic states, 2 runs (123 to 124 atoms): 56 to 75 s each on 16 vCPUs (AMD EPYC).", "RPBE single point on a slab in our DFT code, with a search for lower electronic states, 2 runs (123 to 124 atoms): 38 to 79 s each on 16 vCPUs (AMD EPYC).", "rev-vdW-DF2 force constants of an adsorbate by finite differences in our DFT code (124 atoms): 235 s on 16 vCPUs (Intel Xeon)."]}